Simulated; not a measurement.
{"formula": "Ca2Eu2Bi2O", "space_group": "I4/mmm", "property": "magnetic ground state among collinear orders", "method": {"name": "r²SCAN+rVV10", "program": "dft", "known_error": "On compounds whose moments are Eu's in our tests, it told rightly whether a magnet has a net moment or is an antiferromagnet in 40 of 65, gave a net moment to 25 of the 51 antiferromagnets, and gave moments to all 6 that have no magnetic order. Its competing phases and elements may have used any of our builds. Put on one zero, their energies agreed within 0.13 meV per atom in nine of ten, but about one magnetic run in fifty ended in another state."}, "notes": ["The moments are spins alone, and a site's is that within a sphere whose radius is about 0.4 of its atom's shortest bond.", "The values with spin–orbit coupling rest on a further run, with no atom moved and the spins started along c. All the others leave it out.", "r²SCAN can make the volume of a compound of divalent Eu 5% too small.", "The ground state's two gaps alone don't show whether spin–orbit coupling has inverted the bands."], "caution": "Some of these results are doubtful; see the notes after them.", "structure": {"cell": {"a": 4.842, "c": 16.699}, "sites": [["Ca", "4e", 0, 0, 0.1658], ["Eu", "4c", 0, 0.5, 0], ["Bi", "4e", 0, 0, 0.3577], ["O", "2a", 0, 0, 0]], "relaxed_in": "r²SCAN+rVV10", "starting_structure": "a calculated one from the Open Quantum Materials Database"}, "values": {"magnetic_order": "antiferromagnetic", "kind_of_order_is_decided_in_this_method": false, "net_moment_μB_per_formula_unit": 0.0, "site_moments_μB": {"Eu": [6.63, -6.63], "Bi": [0.05, -0.05], "O": [0.08, -0.08]}, "with_spin_orbit": {"sizes_of_spin_moments_μB": {"Eu": 6.6}}, "without_it_on_the_same_k_points": {"sizes_of_spin_moments_μB": {"Eu": 6.63}}, "list_of_orders": [{"order": "the ground state's order (spins opposed in none of the Eu–Eu pairs at 3.42 Å, none of the bridged Eu–Eu pairs at 4.84 Å and all of the Eu–Eu pairs at 8.35 Å)", "energy_meV_per_magnetic_atom": -0.9}, {"order": "spins opposed in none of the Eu–Eu pairs at 3.42 Å, none of the bridged Eu–Eu pairs at 4.84 Å and half of the Eu–Eu pairs at 8.35 Å", "energy_meV_per_magnetic_atom": -0.5}, {"order": "parallel spins", "energy_meV_per_magnetic_atom": 0}, {"order": "spins opposed in half of the Eu–Eu pairs at 3.42 Å, all of the bridged Eu–Eu pairs at 4.84 Å and half of the Eu–Eu pairs at 8.35 Å", "energy_meV_per_magnetic_atom": 46}]}, "ground_state": {"method": "r²SCAN+rVV10", "program": "dft", "energy_above_hull_meV_per_atom": 86}, "notes_on_the_results": {"notes": ["By their coarse meshes of k-points, the list's energies can be several meV off.", "The crystal lies 86 meV per atom above another structure of this formula, one from OQMD in space group I4/mmm too but with its atoms arranged differently.", "The magnetic order is undecided, since the lowest states are too close to rank with confidence. One of them has a net moment of 14.0 μB per formula unit, and the values are for another. Spins are parallel out to 7.66 Å, and opposed in all of the Eu–Eu pairs at 8.35 Å and in all at 9.02 Å. The spins form alternating (001) layers, 8.3 Å apart. The pairs that O bridges at over 140° are Eu–O–Eu at 4.84 Å (180°), all parallel.", "This is the lowest state found from ten collinear starts. The list's distances and energies, per Eu, are from rougher runs with fewer k-points, on the structure relaxed from parallel spins. With the full k-points, and relaxed only where that promised a gain, this state lies 0.5 meV per Eu below parallel spins. Relaxing this order promised next to no gain, so its structure is the one to which the parallel start relaxed. The list leaves out further states, from +28 up.", "r²SCAN puts europium's filled 4f states too high, which often closes a gap. In that functional the crystal's electrons nearly fill whole bands, so the real one may well be a semiconductor.", "r²SCAN+rVV10 can choose the wrong magnetic order in a metal."]}}